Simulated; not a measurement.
{"formula": "Zn3Fe8GaO16", "space_group": "Pm", "property": "refractive index and optical absorption", "method": {"name": "r²SCAN+U by independent particles, moved to HSE06's gap, without excitons, local fields, phonons or spin–orbit coupling", "program": "dft", "known_error": "We have no test on magnets, and in our tests on 54 other crystals with direct gaps over 1.2 eV, it missed the refractive index measured below the gap by 3% on average."}, "notes": ["Those differ slightly, which adds to the error of any difference between the runs, and can by itself fail a check.", "In a magnet one shift for all transitions is crude, and those within an ion's own shell, which colour many such crystals, are missing.", "But for a few atoms, the crystal's cell is nearly 2 copies of a smaller one. The smaller cell's bands and phonon branches are folded into this one's zone, so a gap may be direct, or a state or mode lie at Γ, only by that folding.", "HSE06 can hold up moments and open a false gap in a compound that is really a metal, as many with one d electron or a mixed valence are.", "The onsets share the error of HSE06's gap. In our tests on 44 magnetic insulators of 3d metals, HSE06 missed the measured gap, mostly an edge of absorption, by 0.7 eV on average, and was usually too wide.", "Coordinates of k are in the reciprocal axes of the conventional cell.", "The remaining notes are on the crystal's structure and ground state.", "In our tests on oxides, the gap in r²SCAN with a U missed measured ones by 0.5 eV on average, and was about as often too wide as too narrow.", "r²SCAN+U can choose the wrong magnetic order, or give one to a crystal that really has none.", "With a U, an order of the d orbitals can distort a crystal far more than it really does."], "caution": "Some of these results are doubtful; see the notes after them.", "structure": {"cell": {"a": 5.955, "b": 5.998, "c": 8.425, "beta": 90.21}, "sites": [["Zn", "1a", 0, 0, 0], ["Zn", "1a", 0.4977, 0, 0.2443], ["Zn", "1b", 0.5027, 0.5, 0.4988], ["Fe", "1a", 0.2481, 0, 0.6207], ["Fe", "1a", 0.7437, 0, 0.6229], ["Fe", "1b", 0.2484, 0.5, 0.1243], ["Fe", "1b", 0.7488, 0.5, 0.1239], ["Fe", "2c", 0.4961, 0.2459, 0.8681], ["Fe", "2c", 0.9999, 0.2495, 0.3734], ["Ga", "1b", 0.9927, 0.5, 0.7452], ["O", "1a", 0.2254, 0, 0.3779], ["O", "1a", 0.269, 0, 0.8673], ["O", "1a", 0.729, 0, 0.8647], ["O", "1a", 0.7693, 0, 0.3834], ["O", "1b", 0.2308, 0.5, 0.3627], ["O", "1b", 0.2541, 0.5, 0.8748], ["O", "1b", 0.7383, 0.5, 0.8786], ["O", "1b", 0.7687, 0.5, 0.3598], ["O", "2c", 0.4978, 0.2729, 0.1078], ["O", "2c", 0.5082, 0.238, 0.6347], ["O", "2c", 0.9877, 0.2476, 0.6166], ["O", "2c", 0.9986, 0.2709, 0.1321]], "relaxed_in": "r²SCAN+U (U = 2.5 eV on Fe)", "starting_structure": "a guess, made by putting other elements into another crystal's structure, and relaxing or resizing it with learned potentials"}, "values": {"refractive_index_at_long_wavelengths": 2.27, "electronic_permittivity": 5.15, "refractive_index_at_589_nm": 2.32, "refractive_index_at_589_nm_by_polarisation": {"nearly perpendicular to the bc plane": 2.21, "along b": 2.36, "at 3° from c": 2.37}, "birefringence_at_long_wavelengths": 0.1, "birefringence_at_589_nm": 0.165, "abbe_number": null, "onset_of_direct_absorption_at_1_per_μm_eV": 1.11, "onset_above_band_gap_eV": 0.58, "onset_of_direct_absorption_at_10_per_μm_eV": 3.34, "direct_absorption_at_589_nm_per_μm": 0.46, "efficiency_of_an_ideal_solar_cell_0.5_μm_thick_by_direct_absorption_percent": 8.9}, "ground_state": {"method": "r²SCAN+U", "program": "dft", "energy_above_hull_meV_per_atom": 16, "magnetic_order": "ferrimagnetic"}, "notes_on_the_results": {"notes": ["Every transition is moved up by 0.34 eV, which makes the least direct gap 0.99 eV, as in HSE06. The band gap in HSE06 is 0.52 eV, and without phonons nothing is absorbed between the two.", "The transition across r²SCAN+U's least direct gap, at the zone-boundary point k = (0.5, 0, 0), is weak: its Kane energy 2|p|²/m is 0.03 eV, as a mean over polarisations. No transition at that point up to 3.0 eV higher has a mean Kane energy of 1 eV.", "Some polarisation reaches 1 per μm at 0.99 eV, and at 1.20 eV all of them do, a spread of 0.21 eV. The first polarisation lies at 21° from a and the last along b, 90° apart.", "Up to 8 eV, the mean ε₂, smoothed, has peaks of 1.1 at 1.4 eV and 5.4 at 5.3 eV.", "Light of 589 nm lies above the direct gap, so the index there is the real part of a complex one, which we haven't tested and which can change fast with the wavelength. The mean index rises by 0.1907 from 656 to 486 nm, for an Abbe number of 6.9, which doesn't count, since the crystal absorbs at or near those wavelengths.", "Sunlight (AM1.5G) offers 66.1 mA/cm² above the band gap of 0.52 eV, of which a film 500 nm thick on a mirror, with no reflection at its front, absorbs 38.7 by direct transitions. With only the radiative loss of a perfect absorber with that gap, a film's efficiency would be 8.9%.", "The remaining notes are on the crystal's structure and ground state.", "The crystal's relaxation began in space group P-4m2 with 28 atoms in the primitive cell, and didn't keep that symmetry.", "Against the structure on which the magnetic orders were first compared, the lowest one's relaxation shifts atoms by up to 0.07 Å."]}, "run_times": {"this_property": ["HSE06 single point with band energies, 2 runs (28 atoms, 24 k-points, bands at 5 k-points, spin-polarised): 2.5 to 3.2 min each on 16 vCPUs (AMD EPYC).", "PBEsol+U single point, 2 runs (28 atoms, 8 k-points, spin-polarised): 16 to 18 s each on 4 vCPUs (AMD EPYC).", "PBEsol+U search for the lowest filling of the orbitals (28 atoms, 8 k-points, spin-polarised, light settings): 82 s on 4 vCPUs (AMD EPYC).", "HSE06 single point with band energies (28 atoms, 24 k-points, bands at 5 k-points, spin-polarised): 15 min on 16 vCPUs (AMD EPYC).", "r²SCAN+U single point with independent-particle optics, 2 runs (28 atoms, 140 k-points, spin-polarised): 3.7 min (1 k-point for the optics, 75 empty bands) and 21 min (112 empty bands) on 16 vCPUs (AMD EPYC).", "Together these used 12 vCPU-hours."]}}